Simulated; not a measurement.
{"formula": "Zr4AuC2", "space_group": "Cmcm", "property": "Mössbauer parameters", "of": {"nucleus": "197Au"}, "method": {"name": "r²SCAN", "program": "dft", "known_error": "Those of linear gold(I) were 11 to 38% too small, and those of square-planar gold(III) up to 1.9 mm/s off, most of all where the measured one is near zero."}, "notes": ["Spin–orbit coupling is left out, which can move the gradients at and beside Au. In our tests it moved some heavy elements' by next to nothing, and Bi's in Bi₂Se₃ by over half.", "Where the asymmetry is near 1, the signs and Vzz's axis say little.", "The line was fitted to shifts from −1.47 to +2.45 mm/s, so one outside that range may be further off."], "values": {"sites": {"Au": {"isomer_shift_mm_per_s": null, "quadrupole_splitting_mm_per_s": 3.33, "Vzz_1e21_V_per_m2": 28.0, "asymmetry": 0.87, "Vzz_axis": "along a"}}}, "structure": {"cell": {"a": 3.411, "b": 11.42, "c": 12.07}, "sites": [["Zr", "4a", 0, 0, 0], ["Zr", "4c", 0, 0.4223, 0.25], ["Zr", "8f", 0, 0.2625, 0.6059], ["Au", "4c", 0, 0.1098, 0.25], ["C", "8f", 0, 0.364, 0.059]], "relaxed_in": "r²SCAN", "starting_structure": "a calculated one from the Alexandria database"}, "ground_state": {"method": "r²SCAN", "program": "dft", "energy_above_hull_meV_per_atom": 38, "magnetic_order": "none"}, "notes_on_the_results": {"notes": ["The parameters are for atoms at rest. Velocities are for the γ ray of 77.3 keV. The splitting has the sign of eQVzz, for the ground level's tabulated quadrupole moment Q of +547 mb (Stone, IAEA, INDC(NDS)-0833, 2021).", "At Au the isomer shift comes out as +7.45 mm/s.", "By Löwdin's projections in the DFT code, Au's d orbitals hold 9.45 electrons, and dxy + dx²−y² − (dxz + dyz)/2 − dz² is −0.02, with z along the axis of Vzz. These counts move charge from anions to cations, so they compare only between sites with like neighbours, and to about 0.03 electron. A positive imbalance makes Vzz more positive, but uneven p orbitals, which aren't counted, often outweigh it.", "The isomer shift is against a source in Pt, from the density at the nucleus by a straight line that is fitted to the measured shifts of 12 sites. It misses those by nearly a fifth of their range, so the shift isn't given as a value."]}, "run_times": {"this_property": ["r²SCAN single point with electric field gradients (14 atoms, 900 k-points): 92 s on 4 vCPUs (Intel Xeon).", "r²SCAN single point with electric field gradients on a coarser k-mesh as a check (14 atoms, 450 k-points): 89 s on 4 vCPUs (Intel Xeon).", "r²SCAN single point (14 atoms, 450 k-points): 17 s on 16 vCPUs (AMD EPYC).", "Together these used 17 vCPU-minutes."]}}